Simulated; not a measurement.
{"formula": "CsAg3F6", "space_group": "P1", "property": "Bader charges", "method": {"name": "r²SCAN, with Bader's analysis of the density", "program": "our DFT code", "known_error": "In our tests on over 100 crystals, our DFT code's and VASP's mean charges of an element differed by 0.01 e in the median, and by about 0.3 e at most, in perchlorates, where our DFT code's match a calculation with all the electrons."}, "notes": ["Sites are numbered by element in the order of the structure's list, and are given only where an element's atoms differ by 0.05 e or more.", "A Bader charge is not an oxidation state: in a salt it's usually smaller, and in an alloy it also counts how the atoms share the space.", "Our own script averages the atoms' charges, and gives any maximum of the density on a bond between two like atoms of a non-metal or metalloid to those atoms.", "The remaining notes are on the crystal's structure and ground state.", "r²SCAN can choose the wrong magnetic order, or give one to a crystal that really has none."], "caution": "The crystal's structure or ground state is in some doubt; see the notes after the results.", "structure": {"cell": {"a": 6.105, "b": 6.075, "c": 6.207, "alpha": 118.62, "beta": 92.45, "gamma": 116.98}, "sites": [["Cs", "1a", 0, 0, 0], ["Ag", "1a", 0.2711, 0.5151, 0.7612], ["Ag", "1a", 0.4017, 0.8749, 0.406], ["Ag", "1a", 0.7601, 0.5172, 0.2626], ["F", "1a", 0.0196, 0.5224, 0.5135], ["F", "1a", 0.1283, 0.0618, 0.5049], ["F", "1a", 0.4685, 0.9725, 0.0612], ["F", "1a", 0.5127, 0.5109, 0.0111], ["F", "1a", 0.5481, 0.6279, 0.5068], ["F", "1a", 0.9784, 0.4763, 0.0144]], "relaxed_in": "r²SCAN", "starting_structure": "a calculated one from the Alexandria database"}, "values": {"mean_charges_e": {"Cs": 0.93, "Ag": 1.09, "F": -0.7}, "charges_of_unlike_sites_e": {"Ag1": 1.23, "Ag2": 0.81, "Ag3": 1.22}, "mean_basin_volumes_Å3": {"Cs": 30.9, "Ag": 17.7, "F": 14.3}}, "ground_state": {"method": "r²SCAN", "program": "our DFT code", "energy_above_hull_meV_per_atom": 40, "magnetic_order": "antiferromagnetic"}, "notes_on_the_results": {"notes": ["The remaining notes are on the crystal's structure and ground state.", "Against the structure on which the magnetic orders were first compared, the lowest one's relaxation strains the crystal by up to 2.6% and shifts atoms by up to 0.08 Å.", "Without a U, the gap in r²SCAN of a compound with moments on an open d shell can be several times too narrow."]}, "run_times": {"this_property": ["Our DFT code, r²SCAN single point with Bader charges (20 atoms, 256 k-points, spin-polarised): 6.3 min on 16 vCPUs (Intel Xeon)."]}}